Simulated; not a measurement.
{"material": "amorphous Hf₀.₆Y₀.₄O₁.₅₄N₀.₁₇ on SiGe", "family": "amorphous insulators on silicon, germanium and other cubic channels", "design": {"channel": "SiGe", "host": "Hf", "guest": "Y", "share": 0.4, "nitrogen": 0.1}, "what": "one cell of amorphous Hf₀.₆Y₀.₄O₁.₅₄N₀.₁₇", "formula": "Hf21Y14N6O54", "method": "Quenched from the melt with the learned potential PET-MAD, which also gave the vibrations, and relaxed with its cell in r²SCAN (our DFT code). The gap with vibrations is from one snapshot, so its difference from the gap at rest is noisy. A gap is at Γ. It passes over one filled level for every 20 anions, and up to as many empty ones that are spread over fewer than ten atoms. The optical permittivity is from r²SCAN in VASP.", "check_against_measurements": {"summary": "This method failed its check, against internal photoemission from one group on 12 channels and photoemission from seven groups on silicon. Between channels, a change in the insulator's conduction edge over the channel's valence edge was 0.68 eV off (root mean square), where 0.5 was allowed and predicting no change gives 0.70. A change of insulator was 0.69 eV off for electrons, against 0.64, and 0.87 for holes, against 0.92. Without silica, both were about twice as far off as predicting no change. Against internal photoemission, the conduction edges of insulators other than silica lay 0.5 eV too low on silicon, on average, and 0.5 eV too high on germanium. Barriers for holes were 0.7 eV too high on average, and Al₂O₃'s and HfO₂'s on silicon 0.9 to 2.3 eV too high. Nine of the alloy channels weren't compared, SiGe among them. The channel's gap, which the barrier for electrons subtracts, is unchecked, as are the density, the permittivity and the bonds.", "properties": {}}, "caveats": ["By our own rule, a cell is partly crystallised if its cations' strongest Bragg peak is over half a perfect crystal's. Glassy ones have 0.15 to 0.4 of it, and some lie between.", "The hybrid's gaps of these glasses can miss those of real films by about 2 eV either way. Silica's is 9.9 eV against a measured 8.9 (Afanas'ev and Stesmans, 2000)."], "quench_ps": 14.7, "partly_crystallised": false, "density_g_cm3": 7.461, "optical_permittivity_zz": 4.173, "gap_ev": {"r2scan": 3.984, "hse06": 4.848, "dielectric_dependent_pbe0": 5.502, "dielectric_dependent_pbe0_with_vibrations": 5.386}, "cations": {"Hf": {"anions_around": 5.905, "median_bond_angstrom": 2.091}, "Y": {"anions_around": 6.929, "median_bond_angstrom": 2.343}}, "largest_force_left_ev_angstrom": 0.053, "structure_from_learned_potential": {"lattice_angstrom": [[10.972, 0.0, 0.0], [0.0, 10.972, 0.0], [0.0, 0.0, 10.972]], "sites_fractional": [["O", 0.4761, 0.1256, 0.5247], ["Hf", 0.7341, 0.2374, 0.8842], ["Y", 0.543, 0.8853, 0.241], ["O", 0.9999, 0.3929, 0.9081], ["Y", 0.1904, 0.4978, 0.0092], ["O", 0.2918, 0.4747, 0.1927], ["O", 0.0614, 0.4709, 0.6391], ["O", 0.4891, 0.3823, 0.6216], ["Hf", 0.7746, 0.802, 0.0423], ["O", 0.8412, 0.4473, 0.5109], ["Hf", 0.2294, 0.3128, 0.2326], ["Hf", 0.261, 0.9861, 0.2942], ["Y", 0.6973, 0.9455, 0.5716], ["O", 0.4598, 0.2973, 0.8434], ["O", 0.5186, 0.8958, 0.6553], ["Hf", 0.4036, 0.4708, 0.7751], ["O", 0.6691, 0.7242, 0.1893], ["Hf", 0.0796, 0.3336, 0.7563], ["Y", 0.0046, 0.2331, 0.028], ["O", 0.526, 0.6074, 0.7247], ["O", 0.8966, 0.7269, 0.4399], ["O", 0.0602, 0.546, 0.4003], ["N", 0.7193, 0.3249, 0.7197], ["O", 0.6048, 0.5959, 0.4486], ["Hf", 0.2143, 0.7287, 0.7681], ["N", 0.8765, 0.8505, 0.1938], ["Y", 0.9277, 0.6686, 0.8498], ["Y", 0.48, 0.4965, 0.293], ["Hf", 0.2848, 0.7232, 0.2757], ["O", 0.8818, 0.143, 0.8891], ["O", 0.3384, 0.0372, 0.9655], ["O", 0.2211, 0.2756, 0.0474], ["O", 0.2075, 0.2819, 0.6163], ["Hf", 0.7545, 0.5106, 0.089], ["Hf", 0.949, 0.4108, 0.3294], ["O", 0.8834, 0.9372, 0.6303], ["Hf", 0.4683, 0.1932, 0.3564], ["O", 0.997, 0.0504, 0.4103], ["N", 0.3854, 0.8892, 0.3959], ["Hf", 0.1098, 0.1643, 0.5167], ["O", 0.62, 0.1081, 0.8265], ["O", 0.9054, 0.642, 0.0495], ["O", 0.053, 0.7239, 0.6579], ["O", 0.3338, 0.6099, 0.4157], ["Y", 0.2261, 0.4554, 0.5074], ["Y", 0.0375, 0.8726, 0.5146], ["O", 0.5983, 0.8713, 0.0158], ["O", 0.3584, 0.3444, 0.3773], ["N", 0.7562, 0.3186, 0.0575], ["O", 0.1222, 0.1657, 0.8486], ["O", 0.264, 0.0982, 0.4418], ["Y", 0.5101, 0.6647, 0.0169], ["O", 0.3506, 0.7967, 0.8976], ["Y", 0.4428, 0.713, 0.559], ["Hf", 0.8158, 0.2672, 0.5653], ["O", 0.1116, 0.303, 0.3861], ["O", 0.2878, 0.8227, 0.6242], ["O", 0.339, 0.1549, 0.2293], ["O", 0.3759, 0.546, 0.9371], ["N", 0.8315, 0.5364, 0.2604], ["O", 0.1778, 0.6945, 0.1234], ["O", 0.0486, 0.3788, 0.1742], ["O", 0.1244, 0.0164, 0.1212], ["Hf", 0.9528, 0.5939, 0.5635], ["Hf", 0.3002, 0.2021, 0.8901], ["O", 0.8861, 0.1281, 0.1673], ["Hf", 0.7357, 0.6862, 0.3526], ["Hf", 0.231, 0.8969, 0.0109], ["Hf", 0.9814, 0.9885, 0.2361], ["N", 0.1296, 0.8498, 0.3212], ["Hf", 0.5368, 0.2143, 0.6811], ["O", 0.9705, 0.214, 0.6397], ["O", 0.7042, 0.6392, 0.9551], ["O", 0.2946, 0.5804, 0.6674], ["Y", 0.6652, 0.5082, 0.6316], ["O", 0.5793, 0.5033, 0.1208], ["O", 0.2401, 0.3825, 0.831], ["Y", 0.984, 0.0014, 0.7889], ["O", 0.1238, 0.873, 0.8625], ["O", 0.1181, 0.6204, 0.8741], ["O", 0.8365, 0.264, 0.3681], ["O", 0.5925, 0.3189, 0.31], ["O", 0.6578, 0.8458, 0.4081], ["O", 0.601, 0.0883, 0.2533], ["Hf", 0.7299, 0.2194, 0.2213], ["O", 0.3833, 0.096, 0.7368], ["O", 0.3433, 0.8845, 0.1601], ["Hf", 0.3443, 0.9925, 0.5787], ["O", 0.6925, 0.1397, 0.5661], ["O", 0.8672, 0.8545, 0.8946], ["Y", 0.9975, 0.6892, 0.2248], ["O", 0.8219, 0.6177, 0.6879], ["O", 0.1441, 0.0126, 0.6221], ["Y", 0.493, 0.9499, 0.8564], ["O", 0.4464, 0.6873, 0.2088]]}, "structure_after_r2scan": {"lattice_angstrom": [[11.014, -0.143, 0.136], [-0.143, 11.01, -0.05], [0.136, -0.05, 10.908]], "sites_fractional": [["O", 0.4785, 0.1283, 0.5229], ["Hf", 0.7359, 0.2383, 0.8855], ["Y", 0.5415, 0.8841, 0.2393], ["O", 0.9932, 0.3902, 0.9087], ["Y", 0.1911, 0.4987, 0.01], ["O", 0.2949, 0.4731, 0.1902], ["O", 0.0617, 0.4728, 0.6391], ["O", 0.4954, 0.3801, 0.6211], ["Hf", 0.7765, 0.8, 0.0463], ["O", 0.846, 0.4438, 0.5118], ["Hf", 0.2277, 0.3137, 0.2306], ["Hf", 0.2582, 0.9876, 0.2921], ["Y", 0.7009, 0.9435, 0.574], ["O", 0.4535, 0.2982, 0.842], ["O", 0.5223, 0.8953, 0.6581], ["Hf", 0.4029, 0.4695, 0.7721], ["O", 0.6666, 0.7172, 0.1878], ["Hf", 0.0787, 0.337, 0.756], ["Y", 0.9994, 0.2331, 0.0291], ["O", 0.5289, 0.6073, 0.7244], ["O", 0.8954, 0.7263, 0.446], ["O", 0.0605, 0.5493, 0.3973], ["N", 0.7205, 0.3248, 0.7207], ["O", 0.6078, 0.599, 0.4482], ["Hf", 0.2153, 0.7274, 0.7674], ["N", 0.87, 0.8442, 0.2068], ["Y", 0.9294, 0.6694, 0.8513], ["Y", 0.4809, 0.4994, 0.2912], ["Hf", 0.2857, 0.7254, 0.2781], ["O", 0.8773, 0.1404, 0.8881], ["O", 0.3333, 0.0375, 0.9631], ["O", 0.2159, 0.2737, 0.046], ["O", 0.2105, 0.2871, 0.6152], ["Hf", 0.7572, 0.5104, 0.09], ["Hf", 0.9462, 0.4125, 0.3295], ["O", 0.8853, 0.9399, 0.6325], ["Hf", 0.4608, 0.1958, 0.3557], ["O", 0.0042, 0.0521, 0.4083], ["N", 0.3808, 0.8923, 0.3925], ["Hf", 0.1146, 0.1665, 0.5173], ["O", 0.6152, 0.1125, 0.8329], ["O", 0.907, 0.647, 0.0521], ["O", 0.0547, 0.7246, 0.6583], ["O", 0.3364, 0.6135, 0.4155], ["Y", 0.2239, 0.4594, 0.5039], ["Y", 0.0366, 0.8727, 0.5153], ["O", 0.5998, 0.8671, 0.016], ["O", 0.3563, 0.3479, 0.376], ["N", 0.7611, 0.3181, 0.0619], ["O", 0.1173, 0.1671, 0.8464], ["O", 0.2702, 0.1031, 0.4404], ["Y", 0.5162, 0.6607, 0.012], ["O", 0.3488, 0.7954, 0.8958], ["Y", 0.4488, 0.713, 0.5616], ["Hf", 0.8186, 0.2643, 0.5664], ["O", 0.1092, 0.3051, 0.388], ["O", 0.2926, 0.8227, 0.6255], ["O", 0.334, 0.1586, 0.2253], ["O", 0.3766, 0.5451, 0.9354], ["N", 0.8319, 0.5368, 0.2623], ["O", 0.1805, 0.6912, 0.1249], ["O", 0.0486, 0.3796, 0.1744], ["O", 0.1199, 0.0106, 0.1197], ["Hf", 0.9543, 0.5938, 0.5641], ["Hf", 0.2949, 0.2006, 0.8882], ["O", 0.8801, 0.1212, 0.1681], ["Hf", 0.7388, 0.6942, 0.3495], ["Hf", 0.2302, 0.8929, 0.0108], ["Hf", 0.9764, 0.9877, 0.2369], ["N", 0.127, 0.8487, 0.3201], ["Hf", 0.5375, 0.2139, 0.6827], ["O", 0.9724, 0.2159, 0.638], ["O", 0.7126, 0.638, 0.9528], ["O", 0.2987, 0.5804, 0.6662], ["Y", 0.6672, 0.5067, 0.6287], ["O", 0.5802, 0.5004, 0.1157], ["O", 0.2376, 0.3832, 0.8315], ["Y", 0.9867, 0.9997, 0.7921], ["O", 0.1242, 0.8693, 0.863], ["O", 0.1178, 0.6166, 0.8737], ["O", 0.8327, 0.2629, 0.3674], ["O", 0.5903, 0.32, 0.3095], ["O", 0.6536, 0.8468, 0.4088], ["O", 0.593, 0.0886, 0.2518], ["Hf", 0.7255, 0.2182, 0.2229], ["O", 0.3831, 0.094, 0.736], ["O", 0.3424, 0.8874, 0.1583], ["Hf", 0.3442, 0.9931, 0.5762], ["O", 0.6945, 0.1354, 0.5696], ["O", 0.8725, 0.856, 0.8994], ["Y", 0.0009, 0.6894, 0.2274], ["O", 0.8241, 0.6144, 0.691], ["O", 0.1474, 0.0128, 0.6196], ["Y", 0.4914, 0.9504, 0.8589], ["O", 0.4442, 0.6901, 0.2031]]}, "run_times": ["r²SCAN and HSE06 on the channel's crystal in our DFT code (8 atoms): 40 s on 16 vCPUs (AMD EPYC).", "melt, quench and vibrations of the glass with PET-MAD, 6 runs (95 atoms): 874 to 1,043 s each on 4 vCPUs (Intel Xeon).", "r²SCAN relaxation of the glass in our DFT code, 6 runs (95 atoms): 174 to 1,199 s each on 16 vCPUs (AMD EPYC, Intel Xeon).", "levels of the glass in our DFT code, once with HSE06 and twice with dielectric-dependent PBE0, 6 runs (95 atoms): 443 to 606 s each on 16 vCPUs (AMD EPYC, Intel Xeon).", "melt and quench of the insulator on the channel with PET-MAD, 10 runs (220 atoms): 545 to 1,591 s each on 16 vCPUs (AMD EPYC, Intel Xeon).", "r²SCAN relaxation of the stack in our DFT code, 10 runs (220 atoms): 201 to 731 s each on 16 vCPUs (AMD EPYC, Intel Xeon)."]}